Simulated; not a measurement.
{"formula": "Rb2SrUTe4", "space_group": "P2/m", "property": "refractive index and optical absorption", "method": {"name": "r²SCAN+rVV10 by independent particles, moved to HSE06's gap, without excitons, local fields, phonons or spin–orbit coupling", "program": "dft", "known_error": "In our test on PbTe, whose gap spin–orbit coupling nearly closes, this method falsely made it a solar cell of 28% efficiency."}, "notes": ["Spin–orbit coupling, which is left out, splits a partly filled f shell, and may change the gap and this spectrum markedly.", "The onsets share the error of HSE06's gap. We have no test on such magnets, and in our tests on four magnetic dioxides of actinides HSE06 missed the measured gap by 0.3 eV on average.", "Coordinates of k are in the reciprocal axes of the conventional cell.", "The remaining notes are on the crystal's structure and ground state.", "A partly filled 5f shell has several states in r²SCAN, and a calculation can end in one that is up to 0.1 eV per atom above the lowest, with another gap and another ranking of the magnetic orders.", "The ground state's moments on uranium are the spins alone, without the orbital moments that spin–orbit coupling brings. The real moments on uranium, and their order, may be quite different, or they may vanish.", "With spin–orbit coupling a gap in r²SCAN+rVV10 is usually too narrow, so it needn't be nearer the real one than the gap without.", "r²SCAN+rVV10 can choose the wrong magnetic order, or give one to a crystal that really has none."], "caution": "Some of these results are doubtful; see the notes after them.", "values": {"refractive_index_at_long_wavelengths": 2.3, "electronic_permittivity": 5.27, "refractive_index_at_589_nm": 2.54, "refractive_index_at_589_nm_by_polarisation": {"at 37° from c": 2.37, "at 19° from a": 2.61, "along b": 2.63}, "birefringence_at_long_wavelengths": 0.153, "birefringence_at_589_nm": 0.267, "abbe_number": null, "onset_of_direct_absorption_at_1_per_μm_eV": 2.1, "onset_above_band_gap_eV": 0.54, "onset_of_direct_absorption_at_10_per_μm_eV": 2.7, "direct_absorption_at_589_nm_per_μm": 1.1, "efficiency_of_an_ideal_solar_cell_0.5_μm_thick_by_direct_absorption_percent": 12.9}, "structure": {"cell": {"a": 8.087, "b": 4.673, "c": 8.795, "beta": 107.55}, "sites": [["Rb", "1a", 0, 0, 0], ["Rb", "1e", 0.5, 0.5, 0], ["Sr", "1f", 0, 0.5, 0.5], ["U", "1g", 0.5, 0, 0.5], ["Te", "2m", 0.2598, 0, 0.7077], ["Te", "2n", 0.2817, 0.5, 0.2961]], "relaxed_in": "r²SCAN+rVV10", "starting_structure": "a calculated one from the Alexandria database"}, "ground_state": {"method": "r²SCAN+rVV10", "program": "dft", "energy_above_hull_meV_per_atom": 1, "magnetic_order": "ferromagnetic"}, "notes_on_the_results": {"notes": ["Spin–orbit coupling takes much of r²SCAN+rVV10's gap, so this spectrum, which lacks it, may be far from the real one.", "Every transition is moved up by 1.21 eV, which makes the least direct gap 1.83 eV, as in HSE06. The band gap in HSE06 is 1.56 eV, and without phonons nothing is absorbed between the two.", "The transition across r²SCAN+rVV10's least direct gap, at the zone-boundary point k = (0.5, 0, −0.5), is forbidden or nearly so: its Kane energy 2|p|²/m is under 0.01 eV. The first transition at that point whose mean Kane energy is 1 eV or more lies 0.94 eV higher.", "Some polarisation reaches 1 per μm at 2.07 eV, and each has done so by 2.12 eV. But they don't all reach it at once until 2.34 eV.", "Up to 9 eV, the mean ε₂, smoothed by 0.1 eV, has peaks of 2.6 at 2.8 eV, 5.9 at 4.9 eV and 6.9 at 7.6 eV.", "Light of 589 nm lies above the direct gap, so the index there is the real part of a complex one, which we haven't tested and which can change fast with the wavelength. The mean index rises by 0.3580 from 656 to 486 nm, for an Abbe number of 4.3, which doesn't count, since the crystal absorbs at or near those wavelengths.", "Sunlight (AM1.5G) offers 27.1 mA/cm² above the band gap of 1.56 eV, of which a film 500 nm thick on a mirror, with no reflection at its front, absorbs 11.4 by direct transitions. With only the radiative loss of a perfect absorber with that gap, a film's efficiency would be 12.9%. That is as uncertain as the absorption near the edge.", "The shift exceeds the gap that it corrects, so the strength of the absorption near the edge is uncertain. Where that absorption is strong, the index is uncertain too, even at long wavelengths. In a magnet one shift for all transitions is crude, and those within an ion's own shell, which colour many such crystals, are missing. With uranium, spin–orbit coupling could lower the edge by anything from almost nothing to about 1.2 eV, and no value from this spectrum is corrected for that. If p, d or f levels of uranium and Te form a band edge, spin–orbit coupling mixes them, which can brighten a weak or forbidden transition, though not one that parity forbids, and can shrink the spread between polarisations. r²SCAN+rVV10 misplaces the f levels of uranium, so the transitions from or to them are unreliable.", "The remaining notes are on the crystal's structure and ground state.", "In r²SCAN+rVV10, a gap as narrow as this crystal's is often half the real one, or less."]}, "run_times": {"this_property": ["HSE06 single point with band energies, 2 runs (8 atoms, 45 k-points, bands at 8 k-points, spin-polarised): 13 to 74 min each on 16 vCPUs.", "PBEsol+U single point, 2 runs (8 atoms, 12 k-points, spin-polarised): 30 to 85 s each on 4 vCPUs (Intel Xeon).", "PBEsol+U search for the lowest filling of the orbitals (8 atoms, 12 k-points, spin-polarised, light settings): 4.3 min on 4 vCPUs (Intel Xeon).", "r²SCAN+rVV10 single point with independent-particle optics (8 atoms, 288 k-points, 71 empty bands, k·p interpolation between the k-points, spin-polarised): 13 min on 32 vCPUs (Intel Xeon).", "r²SCAN+rVV10 single point with independent-particle optics (8 atoms, 288 k-points, 1 k-point for the optics, 32 empty bands, spin-polarised): 8.5 min on 16 vCPUs (Intel Xeon).", "Together these used 33 vCPU-hours."]}}